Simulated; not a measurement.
{"formula": "Na2Sn3Br8", "space_group": "C2/m", "property": "effective masses", "method": {"name": "r²SCAN+rVV10 without spin–orbit coupling or phonons, as the bare bands' conductivity masses, averaged over each edge's carriers at 300 K", "program": "The DFT code and BoltzTraP2 26.3.1", "known_error": "In our tests against HSE06 with spin–orbit coupling, r²SCAN's mean masses were 8% off for the electrons of 12 semiconductors and 13% off for the holes of nine, which were mostly too light."}, "notes": ["A carrier's mass is the harmonic mean over directions.", "The distance to the next band is the least at one k-point, among the states within 0.1 eV of the edge.", "Spin–orbit coupling on its heavy atoms can change the masses markedly.", "Coordinates of k are in the reciprocal axes of the conventional cell.", "The remaining notes are on the crystal's structure and ground state.", "The gap of a halide in r²SCAN+rVV10 is typically 25 to 35% too narrow, by our tests."], "caution": "The crystal's structure or ground state is in some doubt; see the notes after the results.", "structure": {"cell": {"a": 13.538, "b": 8.486, "c": 7.361, "beta": 91.32}, "sites": [["Na", "4i", 0.2761, 0, 0.982], ["Sn", "2a", 0, 0, 0], ["Sn", "4h", 0, 0.2513, 0.5], ["Br", "4i", 0.1375, 0, 0.3186], ["Br", "4i", 0.3813, 0, 0.6419], ["Br", "8j", 0.131, 0.2382, 0.8318]], "relaxed_in": "r²SCAN+rVV10", "starting_structure": "a calculated one from the Alexandria database"}, "values": {"electron_mass_mₑ": 0.54, "electron_masses_by_direction_mₑ": {"along b": 0.36, "at 5° from c": 0.45, "at 5° from the normal to the bc plane": 1.7}, "electron_density_of_states_mass_mₑ": 0.6, "effective_density_of_conduction_states_at_300_K_per_cm3": 1.2e+19, "conduction_bottom_at": "zone-boundary point k = (1, 0, 0)", "distance_to_the_next_conduction_band_eV": 0.5, "hole_mass_mₑ": 2.4, "hole_masses_by_direction_mₑ": {"at 18° from a": 1.2, "along b": 4.3, "at 18° from the normal to the ab plane": 6.3}, "hole_density_of_states_mass_mₑ": 4.0, "effective_density_of_valence_states_at_300_K_per_cm3": 2e+20, "valence_top_at": "zone-boundary point k = (1, 0, 0)", "distance_to_the_next_valence_band_eV": 0.17}, "ground_state": {"method": "r²SCAN+rVV10", "program": "dft", "energy_above_hull_meV_per_atom": 52, "magnetic_order": "none"}, "notes_on_the_results": {"notes": ["The remaining notes are on the crystal's structure and ground state.", "The crystal's relaxation moved far from the starting structure."]}, "run_times": {"this_property": ["r²SCAN+rVV10 single point with band energies, 6 runs (13 atoms, 24 k-points): from 9 s (bands at 39 k-points) to 19 s (bands at 320 k-points) on 16 vCPUs (Intel Xeon), summing to 93 s.", "r²SCAN+rVV10 single point with band energies (13 atoms, 24 k-points, bands at 1 k-point): 10 s on 4 vCPUs (Intel Xeon).", "BoltzTraP2, band interpolation and Boltzmann transport (13 atoms, 4 bands, 649 irreducible k-points): 15 s on 4 vCPUs (AMD EPYC).", "Together these used 26 vCPU-minutes."]}}